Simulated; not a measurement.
{"formula": "CoCr2Se4", "space_group": "C2/m", "property": "lattice thermal conductivity", "of": {"temperature_K": 600}, "method": {"name": "the phonons' Boltzmann equation with three-phonon, four-phonon and isotope scattering but none by spins, and wave-like tunnelling between branches, on forces from r²SCAN", "program": "The DFT code, phono3py 4.13 and FourPhonon 1.3, with our own scripts for the force constants", "known_error": "In our test of r²SCAN near 300 K on 7 crystals with such strongly damped phonons, it was typically a factor of 1.4 from the measured value, and mostly too low. None of those was a metal or a magnet, or held hydrogen."}, "notes": ["The crystal is taken as perfectly ordered, and any mixing of its elements on one kind of site, as in a solid solution, would usually lower the conductivity, and greatly if their masses differ widely.", "The conductivity is a mean over directions, for the perfect lattice as it is at 0 K, whether or not that survives to this temperature.", "The force constants were fitted to the forces in 100 randomly displaced supercells, with Born charges found by perturbation theory with PBEsol+U, on the crystal as relaxed in that, with a U of 3.32 eV on Co and 2.8 eV on Cr.", "The forces are those of the antiferromagnetic state that was calculated, at 0 K. Heat that the spins carry is left out, and so is their scattering of phonons. That scattering would lower the lattice's part, above all where the spins are disordered. In our test at 300 K, MnF₂, MnO and MnTe, and NiO and Fe₂O₃ with a U, came out at 0.7 to 1.4 times their measured conductivities, but Cr₂O₃ at 3.4 times.", "The strongest bonds set the cubic forces' share, which says little of a loosely held atom.", "The carriers' medians are weighted by the heat that each mode carries, and that of the free path needn't be the product of the other two. These medians follow whichever modes still carry the heat, so more scattering can raise them.", "Branches are counted from the lowest at each wavevector.", "The phonons' mesh has 1,530 wavevectors, and a listed mode's share of the heat is that of all its equivalent wavevectors together. The modes nearest Γ also stand for the longer waves that the mesh misses, so their shares, and those of the lowest frequencies, depend on the mesh. The four-phonon rates are sampled at random, so the lifetime and share of a mode that is scattered mostly that way can be far off.", "Tunnelling between branches is in the conductivity, and is left out of the shares of the heat and of the medians.", "The grains' walls are taken to scatter every phonon. The values by axis within one grain have the bulk crystal's tunnelling.", "An element's sites are numbered in the order in which the structure lists them.", "The heat capacity and the diffusivity too are the vibrations' alone.", "Wavevectors q are in the reciprocal axes of the conventional cell.", "The remaining notes are on the crystal's structure and ground state.", "A real form can lie above another if it is made at high pressure or temperature. DFT can also misrank two forms, as r²SCAN puts rutile above anatase, and hcp Co above bcc.", "r²SCAN's large moments can open a gap in a chalcogenide or pnictide of Fe, Co or Ni that is really a metal, as FeSe is, though a real gap may also be over twice as wide.", "r²SCAN can choose the wrong magnetic order, or give one to a crystal that really has none."], "caution": "Some of these results are doubtful; see the notes after them.", "structure": {"cell": {"a": 13.138, "b": 3.648, "c": 6.287, "beta": 118.1}, "sites": [["Co", "2a", 0, 0, 0], ["Cr", "4i", 0.2563, 0, 0.2748], ["Se", "4i", 0.1212, 0, 0.4528], ["Se", "4i", 0.3663, 0, 0.0283]], "relaxed_in": "r²SCAN", "starting_structure": "a calculated one from the Materials Project"}, "values": {"conductivity_W_per_m_K": 1.7, "conductivity_by_axis_W_per_m_K": {"a": 1.3, "b": 1.9, "c": 1.9}, "principal_conductivities_W_per_m_K": [1.2, 1.9, 1.9], "isotopically_pure_conductivity_W_per_m_K": 1.7, "conductivity_in_100_nm_grains_W_per_m_K": 1.5, "conductivity_by_axis_within_one_100_nm_grain_W_per_m_K": {"a": 1.1, "b": 1.7, "c": 1.6}, "frequency_below_which_heat_is_carried_in_100_nm_grains_cm-1": {"50%": 65, "90%": 145}, "percent_of_heat_by_the_lowest_three_branches_in_100_nm_grains": 74, "lattice_thermal_diffusivity_mm2_per_s": 0.79, "isochoric_heat_capacity_MJ_per_m3_K": 2.15, "heat_carriers": {"median_free_path_nm": 9.6, "median_speed_km_per_s": 2.5, "median_lifetime_ps": 3.5, "percent_of_heat_capacity_that_carries_half_the_heat": 1.3}, "frequency_below_which_heat_is_carried_cm-1": {"50%": 58, "90%": 135}, "percent_of_heat_by_frequency_cm-1": {"0 to 20": 6, "20 to 40": 23, "40 to 60": 23, "60 to 80": 19, "80 to 100": 9, "100 to 120": 7, "120 to 140": 5, "140 to 160": 2, "160 to 180": 3, "over 180": 4}, "percent_of_heat_by_branch": {"1": 20, "2": 30, "3": 28, "4": 2, "5": 3, "6": 3, "7 to 21": 13}, "modes_that_carry_the_most_heat": [{"branch": 3, "at": "q = (1/5, 0, 0)", "equivalent_wavevectors": 2, "frequency_cm-1": 24, "speed_km_per_s": 4.2, "lifetime_ps": 30, "percent_of_heat": 2.6}, {"branch": 3, "at": "q = (0, 1/17, 1/9)", "equivalent_wavevectors": 4, "frequency_cm-1": 42, "speed_km_per_s": 4.8, "lifetime_ps": 10, "percent_of_heat": 2.0}, {"branch": 3, "at": "q = (0, 1/17, 0)", "equivalent_wavevectors": 2, "frequency_cm-1": 26, "speed_km_per_s": 4.7, "lifetime_ps": 18, "percent_of_heat": 1.9}, {"branch": 3, "at": "q = (0, 0, 1/9)", "equivalent_wavevectors": 2, "frequency_cm-1": 30, "speed_km_per_s": 4.5, "lifetime_ps": 17, "percent_of_heat": 1.9}, {"branch": 3, "at": "q = (1/5, 0, −1/9)", "equivalent_wavevectors": 2, "frequency_cm-1": 30, "speed_km_per_s": 4.6, "lifetime_ps": 12, "percent_of_heat": 1.3}, {"branch": 1, "at": "q = (1/5, 1/17, 0)", "equivalent_wavevectors": 4, "frequency_cm-1": 20, "speed_km_per_s": 2.6, "lifetime_ps": 22, "percent_of_heat": 1.2}, {"branch": 1, "at": "q = (0, 0, 1/9)", "equivalent_wavevectors": 2, "frequency_cm-1": 18, "speed_km_per_s": 2.9, "lifetime_ps": 26, "percent_of_heat": 1.1}, {"branch": 2, "at": "q = (0, 1/17, 0)", "equivalent_wavevectors": 2, "frequency_cm-1": 17, "speed_km_per_s": 3.1, "lifetime_ps": 24, "percent_of_heat": 1.1}], "heat_capacity_weighted_anharmonic_linewidth_percent_of_frequency": 4.5, "that_linewidth_without_four_phonon_scattering_percent": 2.9, "cubic_forces_at_classical_thermal_displacements_percent_of_harmonic": 25, "four_phonon_percent_of_heat_carrying_phonons_scattering": 17, "tunnelling_percent_of_conductivity": 14}, "ground_state": {"method": "r²SCAN", "program": "dft", "energy_above_hull_meV_per_atom": 35, "magnetic_order": "antiferromagnetic"}, "notes_on_the_results": {"notes": ["The direction of the lowest principal value lies 11° from a.", "The conductivity would be 23% higher without four-phonon scattering, and unchanged in the relaxation-time approximation.", "Our own correction for the longest sound waves, which phono3py's mesh samples poorly, gives 8% of the conductivity.", "Tunnelling isn't calculated again for the mean values without four-phonon scattering, with one isotope of each element and in grains, but is held at 0.24 W/(m K).", "By the fitted force constants, the lowest optical mode at Γ is 101 cm⁻¹, moving the atoms mostly along b, with 81% of its kinetic energy on Co and 11% on Se (11% on Se1); and the lowest mode of the waves that double the cell, at the zone-boundary point q = (1, 0, 0), is 51 cm⁻¹, moving the atoms mostly along b, with 70% of its kinetic energy on Se (40% on Se1 and 29% on Se2) and 30% on Cr.", "At 600 K its phonons are strongly damped. Heat then also shifts their frequencies, which is left out, and can change the value by a third or more.", "A separate calculation of its harmonic spectrum, by frozen waves, found no imaginary mode at its own wavevectors.", "The remaining notes are on the crystal's structure and ground state.", "The crystal lies 35 meV per atom above another structure of this formula, one from our own calculations in space group Fd-3m."]}, "run_times": {"this_property": ["Drawing of randomly displaced supercells: 2 s on 4 vCPUs (AMD EPYC).", "r²SCAN single point, 104 runs (spin-polarised): from 63 s (42 atoms, 18 k-points) to 6.5 min (70 atoms, 3×3×3 k-mesh) on 16 vCPUs (AMD EPYC), summing to 4.8 h.", "PBEsol+U single point, 12 runs (14 atoms, spin-polarised): from 8 s (25 k-points, light settings) to 38 s (40 k-points) on 4 vCPUs (AMD EPYC), summing to 4.0 min.", "PBEsol+U single point, 2 runs (14 atoms, spin-polarised): 14 s (180 k-points) and 17 s (200 k-points) on 16 vCPUs (AMD EPYC).", "PBEsol+U search for the lowest filling of the orbitals, 2 runs (14 atoms, 15 k-points, spin-polarised, light settings): 13 to 37 s each on 4 vCPUs (AMD EPYC).", "PBEsol+U relaxation (14 atoms, 100 k-points, spin-polarised, 6 steps): 19 s on 16 vCPUs (AMD EPYC).", "PBEsol+U single point with band energies, 2 runs (14 atoms, 180 k-points, spin-polarised): 14 s (bands at 28 k-points) and 24 s (bands at 147 k-points) on 16 vCPUs (AMD EPYC).", "PBEsol+U DFPT permittivity and Born charges with their ground state (14 atoms, 180 k-points, spin-polarised): 54 min on 32 vCPUs (Intel Xeon).", "phono3py and FourPhonon, phonon Boltzmann transport with three-phonon scattering and randomly sampled four-phonon processes, after a fit of force constants to given forces (7 atoms, 1,530 three-phonon q-points): 6.1 min on 16 vCPUs (Intel Xeon).", "Together these used 108 vCPU-hours."]}}